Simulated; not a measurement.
{"formula": "PdAg4Au4", "space_group": "I4/mmm", "property": "band gap", "method": {"name": "HSE06, without phonons or spin–orbit coupling", "program": "dft", "known_error": "In our tests HSE06 closed several narrow gaps, of up to 0.3 eV, and an optical one of 0.75 eV. A zero can also be false where the real crystal has a lower symmetry."}, "structure": {"cell": {"a": 8.605, "c": 4.157}, "sites": [["Pd", "2a", 0, 0, 0], ["Ag", "8h", 0.335, 0.335, 0], ["Au", "8i", 0.3301, 0, 0]], "relaxed_in": "r²SCAN", "starting_structure": "a calculated one from the Alexandria database"}, "values": {"band_gap_eV": 0.0, "band_gap_with_spin_orbit_eV": null}, "ground_state": {"method": "r²SCAN", "program": "dft", "energy_above_hull_meV_per_atom": 11, "band_gap_eV": 0.0, "band_gap_with_spin_orbit_eV": 0.0, "magnetic_order": "none"}, "notes_on_the_results": {"notes": ["HSE06 with spin–orbit coupling wasn't run, since so plain a metal would have no gap with it either.", "The remaining notes are on the crystal's structure and ground state.", "Another structure of this formula, one from Alexandria in space group I4/mmm too but with its atoms arranged differently, lies 6 meV per atom below the crystal."]}, "run_times": {"this_property": ["HSE06 single point with band energies (9 atoms, 192 k-points, bands at 6 k-points): 28 s on 16 vCPUs (AMD EPYC)."]}}